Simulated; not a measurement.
{"formula": "NaAg2CuCl5", "space_group": "Cmc2_1", "property": "Bader charges", "method": {"name": "r²SCAN+U+rVV10 (U = 3 eV on Cu), with Bader's analysis of the density", "program": "our DFT code", "known_error": "In our tests on over 100 crystals, our DFT code's and VASP's mean charges of an element differed by 0.01 e in the median, and by about 0.3 e at most, in perchlorates, where our DFT code's match a calculation with all the electrons."}, "notes": ["Sites are numbered by element in the order of the structure's list, and are given only where an element's atoms differ by 0.05 e or more.", "A Bader charge is not an oxidation state: in a salt it's usually smaller, and in an alloy it also counts how the atoms share the space.", "Our own script averages the atoms' charges, and gives any maximum of the density on a bond between two like atoms of a non-metal or metalloid to those atoms.", "Electrons between the atoms, as in an electride, count as an atom's unless the density has a maximum there.", "The remaining notes are on the crystal's structure and ground state.", "r²SCAN+U+rVV10 can choose the wrong magnetic order, or give one to a crystal that really has none."], "caution": "The crystal's structure or ground state is in some doubt; see the notes after the results.", "structure": {"cell": {"a": 3.815, "b": 19.948, "c": 11.034}, "sites": [["Na", "4a", 0, 0.1951, 0], ["Ag", "4a", 0, 0.1241, 0.3159], ["Ag", "4a", 0, 0.1749, 0.6508], ["Cu", "4a", 0, 0.446, 0.3821], ["Cl", "4a", 0, 0.0486, -0.0087], ["Cl", "4a", 0, 0.3058, 0.6715], ["Cl", "4a", 0, 0.3369, 0.9882], ["Cl", "4a", 0, 0.3359, 0.3239], ["Cl", "4a", 0, 0.4662, 0.7634]], "relaxed_in": "r²SCAN+U+rVV10 (U = 3 eV on Cu)", "starting_structure": "a calculated one from the Alexandria database"}, "values": {"mean_charges_e": {"Na": 0.88, "Ag": 0.65, "Cu": 0.91, "Cl": -0.62}, "charges_of_unlike_sites_e": {"Cl1": -0.57, "Cl2": -0.71, "Cl3": -0.63, "Cl4": -0.65, "Cl5": -0.53}, "mean_basin_volumes_Å3": {"Na": 9.0, "Ag": 21.0, "Cu": 13.4, "Cl": 28.4}}, "ground_state": {"method": "r²SCAN+U+rVV10", "program": "our DFT code", "energy_above_hull_meV_per_atom": 97, "magnetic_order": "ferromagnetic", "kind_of_order_is_decided_in_this_method": false}, "notes_on_the_results": {"notes": ["The remaining notes are on the crystal's structure and ground state.", "The magnetic order is undecided, since the lowest states are too close to rank with confidence.", "The crystal comes out as a metal with its U, which suits insulators: a U favours moments, and an order of charges or orbitals that would open a gap can be missed."]}, "run_times": {"this_property": ["Our DFT code, r²SCAN+U+rVV10 single point with Bader charges (18 atoms, 240 k-points, spin-polarised): 3.0 min on 16 vCPUs (Intel Xeon)."]}}